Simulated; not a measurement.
{"formula": "Pb4Zr3TiO12", "space_group": "I4mm", "property": "surface energy and band edges", "of": {"face": "(1 0 0)", "termination": "half a plane of Pb4O4, with Zr3TiO8 at 1.97 Å beneath it as cut"}, "method": {"name": "r²SCAN on a slab, with HSE06 for the band edges that are marked so", "program": "dft", "known_error": "In our tests on ten faces, ionisation energies were on average 0.4 eV off in HSE06 and 0.8 in r²SCAN, and up to 1.1 and 1.7 too low (MgO), and seven faces' affinities 0.3 and 0.4 eV off on average, and up to 0.9 and 1.2; the surface energy is untested."}, "notes": ["The cut leaves half of one plane on each side, and a face that ends in a whole plane can have very different values.", "The cut breaks 5.7 Pb–O (2.59 Å) and 5.7 Zr–O (2.07 to 2.14 Å) bonds per nm², besides 5.7 Pb–O (2.92 Å) contacts, for the two new faces together.", "The slab is bare and stoichiometric. A learned potential (PET-OMat) chose its cut and starting positions, from which r²SCAN relaxed it, with its middle held. A reconstruction may have been missed.", "The remaining notes are on the crystal's structure and ground state.", "The gap in r²SCAN is typically 20 to 30% too narrow, by our tests.", "With spin–orbit coupling a gap in r²SCAN is usually too narrow, so it needn't be nearer the real one than the gap without."], "values": {"surface_energy_J_per_m2": 0.88, "ionisation_energy_eV": 5.63, "electron_affinity_eV": 2.92, "ionisation_energy_hse06_eV": 6.02, "electron_affinity_hse06_eV": 2.75, "gap_at_face_eV": 2.71, "tensile_surface_stress_averaged_over_directions_N_per_m": 1.2, "outer_atoms_move_out_from_slab_middle_A": {"Pb": -0.04, "O": -0.1}}, "structure": {"cell": {"a": 8.148, "c": 8.56}, "sites": [["Pb", "8c", 0.2385, 0.2385, 0], ["Zr", "2a", 0, 0, 0.2901], ["Zr", "4b", 0, 0.5, 0.2836], ["Ti", "2a", 0, 0, 0.774], ["O", "2a", 0, 0, 0.0598], ["O", "2a", 0, 0, 0.57], ["O", "4b", 0, 0.5, 0.0535], ["O", "8d", 0.2405, 0, 0.8204], ["O", "8d", 0.2511, 0, 0.3276]], "relaxed_in": "r²SCAN", "starting_structure": "an ordered model of a disordered alloy, made by putting other elements into a structure from the Materials Project or the Crystallography Open Database and relaxing it with the learned potential PET-OMat", "slab": {"atoms": 100, "thickness_A": 20.4, "surface_cell": {"a": 8.15, "b": 8.56, "gamma": 90.0}}}, "ground_state": {"method": "r²SCAN", "program": "dft", "energy_above_hull_meV_per_atom": 40, "magnetic_order": "none"}, "notes_on_the_results": {"notes": ["The values leave out spin–orbit coupling, which takes the crystal's gap from 2.71 to 2.44 eV, and can move both band edges.", "Another cut of this face gives 0.78 J/m², as the mean of its two sides.", "The remaining notes are on the crystal's structure and ground state.", "Another structure of this formula, one from the Materials Project in space group Pm, lies 9 meV per atom below the crystal."]}, "run_times": {"this_property": ["The learned potential PET-OMat, first guess at the structure, which DFT may not use (20 atoms): 18 s on 4 vCPUs (Intel Xeon).", "The learned potential PET-OMat, screening and relaxations of candidate slabs, 5 runs (at most 128 atoms): from 3.0 min (1 face) to 14 min (12 faces) on 16 vCPUs, summing to 30 min.", "r²SCAN single point, 20 runs: from 14 s (60 atoms, 4 k-points, cell with vacuum) to 8.3 min (120 atoms, 28 k-points, cell with vacuum) on 16 vCPUs, summing to 48 min.", "r²SCAN single point, 6 runs: from 19 s (20 atoms, 54 k-points) to 56 s (40 atoms, 30 k-points) on 4 vCPUs (AMD EPYC), summing to 3.5 min.", "r²SCAN relaxation in a fixed cell, 6 runs (4 k-points, cell with vacuum): from 33 s (60 atoms, 7 steps) to 3.5 min (140 atoms, 10 steps) on 16 vCPUs (AMD EPYC), summing to 11 min.", "r²SCAN single point with band energies, 3 runs (cell with vacuum): from 2.5 min (100 atoms, 9 k-points, bands at 16 k-points) to 4.7 min (140 atoms, 6 k-points, bands at 17 k-points) on 16 vCPUs (AMD EPYC), summing to 9.9 min.", "r²SCAN single point with band energies, 2 runs (20 atoms, bands at 1 k-point): 13 s (3×3×3 k-mesh) and 16 s (32 k-points) on 4 vCPUs (AMD EPYC).", "HSE06 single point with band energies (20 atoms, 32 k-points, bands at 1 k-point): 26 s on 16 vCPUs (AMD EPYC).", "HSE06 single point, 2 runs (60 atoms, 4 k-points, cell with vacuum): 21 to 28 min each on 16 vCPUs (AMD EPYC).", "Together these used 40 vCPU-hours.", "These runs were for 7 cuts of its faces together."]}}